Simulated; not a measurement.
{"formula": "LiBeN2H5F4", "space_group": "Pna2_1", "property": "point defect", "of": {"defect": "H vacancy", "site_is_one_of": [["H", "4a", 0.0099, 0.5397, 0.8009], ["H", "4a", 0.0265, 0.1986, 0.349], ["H", "4a", 0.0463, 0.2265, 0.6766], ["H", "4a", 0.122, 0.6174, 0.0039], ["H", "4a", 0.1575, 0.3009, 0.4593]]}, "method": {"name": "r²SCAN supercell at one k-point, searched from several starting structures in PBEsol, corrected for its size, and set against HSE06's band edges", "program": "VASP 6.6.1, with our DFT code for the band edges and the permittivity, and pydefect 0.10.1 for the correction"}, "notes": ["Only the nearest neighbours are listed, so longer bonds may be left out.", "The remaining notes are on the crystal's structure and ground state.", "The gap in r²SCAN is typically 20 to 30% too narrow, by our tests."], "caution": "Some of these results are doubtful; see the notes after them.", "structure": {"cell": {"a": 9.789, "b": 8.807, "c": 5.046}, "sites": [["Li", "4a", 0.1817, 0.0635, 0], ["Be", "4a", 0.158, 0.8712, 0.4995], ["N", "4a", 0.0222, 0.5868, 0.9861], ["N", "4a", 0.0562, 0.275, 0.4916], ["H", "4a", 0.0099, 0.5397, 0.8009], ["H", "4a", 0.0265, 0.1986, 0.349], ["H", "4a", 0.0463, 0.2265, 0.6766], ["H", "4a", 0.122, 0.6174, 0.0039], ["H", "4a", 0.1575, 0.3009, 0.4593], ["F", "4a", -0.0025, 0.8587, 0.4821], ["F", "4a", 0.195, 0.8868, 0.8003], ["F", "4a", 0.2029, 0.015, 0.3496], ["F", "4a", 0.2215, 0.7274, 0.3803]], "relaxed_in": "r²SCAN", "starting_structure": "a measured one from the Crystallography Open Database"}, "values": {"stable_charges": null, "transition_levels": null, "formation_energy_with_fermi_level_at_valence_band_top_eV": null, "formation_energy_with_fermi_level_in_mid_gap_eV": null}, "ground_state": {"method": "r²SCAN", "program": "our DFT code", "energy_above_hull_meV_per_atom": 107, "magnetic_order": "none"}, "notes_on_the_results": {"notes": ["Charges from +3 to −1 were calculated, in a supercell of 104 atoms whose images lie 10.1 Å apart. There, at one mean-value k-point, away from Γ, VASP relaxed twelve defect structures with PBEsol, and then, with r²SCAN, the best at each charge that the defect held. A relaxation stops, often at its first step in the second functional, once it is predicted to gain under 4 meV more in the first or 8 meV in the second, and that gain is counted. One that runs out of steps may have up to 50 meV left. The size correction (after Kumagai and Oba) uses a static permittivity of 4.6 to 6.0 by axis. Of the five sites that H has, only three were calculated.", "The band edges are HSE06's, by our DFT code, 7.5 eV apart. Aligned by the mean electrostatic potential, HSE06's valence-band top lies 0.81 eV below r²SCAN's, and its conduction-band bottom 0.42 eV above r²SCAN's, whose gap is 6.30 eV with the supercell's settings. Unless it is said below, a deep level stays put while those edges move, so its depth changes by that edge's shift.", "The defect's levels aren't settled, since at a charge of +3 a run didn't finish or didn't settle.", "The study goes on without counting those runs of the defect, so none of the numbers below is settled. That leaves no calculated state at a charge of +3, though one there may be stable. It may lie far lower, so any formation energy below may be far too high, and any charge beyond those that were calculated is a guess. As the Fermi level rises through the gap, the defect's charge goes from +1 to 0, then −1. (+1/0) lies 2.03 eV above the valence-band top and 5.51 eV below the conduction-band bottom. (0/−1) lies 3.77 eV above the valence-band top and 3.76 eV below the conduction-band bottom.", "At a charge of +1, one H atom nearby moves 1.0 Å, and then has 1 N at 1.04 Å, while one other H atom moves 0.5 Å towards the site. At a charge of 0, with one unpaired electron and 97% of the atoms' spin on two N, its nearest N (at first 1.03 Å away) moves about 0.3 Å outwards. At a charge of −1, its nearest N (at first 1.03 Å away) moves about 0.1 Å outwards.", "Formation energy, not settled: 0.80 eV with the Fermi level in mid-gap (−1.22 eV at the valence-band top and −2.96 eV at the conduction-band bottom), with a chemical potential, counted from the element at 0 K, of −0.52 eV for H, in equilibrium with solid LiF from the Materials Project, solid Be(NH₃)₂F₂ from the Materials Project, solid (NH₄)₂BeF₄ from the Materials Project and solid NH₄Li₂Be₂F₇ from the Materials Project. By these energies the crystal can't form from F₂, H₂ and N₂ at 1000 K and 1 bar (−1.09 eV for F, −0.71 eV for H and −1.03 eV for N), so, of the growths that its competing phases allow, the one that needs the least of those gases is taken, whether or not it is the best. Where the energy is below zero, the defect would form until it had moved the Fermi level. These energies put the crystal 107 meV per atom above its competing phases of other formulas, so it is taken as level with them, which narrows the chemical potentials' range or fixes them.", "At a charge of −1 the defect can capture a hole from the valence-band top, which frees 3.77 eV. Its luminescence isn't settled, since its levels aren't, so these numbers are only for information. The atoms then move, by 3.4 amu^½ Å in mass-weighted distance, and give 2.14 eV to phonons, so the emission peaks at 1.63 eV. Of that relaxation, 0.59 eV is the correction for the cell's size, mostly for the ions' polarisation beyond it. The motion and its forces are only those within the cell. By the forces that set off that motion, the phonons' mean energy is 114 meV, and so the Huang–Rhys factor is 19. That makes the band 1.16 eV wide at half its height in the cold, and 1.18 eV at 300 K. The two states' parabolas cross 0.31 eV up, which is the classical barrier to capture without light. Any error in HSE06's gap passes into these energies.", "At a charge of +3 at least one starting structure didn't settle, or rearranged the whole cell, and is left out. It didn't settle on every site, so a lower one may have been missed."], "on_the_method": {"known_error": "This sort of defect wasn't checked systematically, but donors' levels deeper than 0.1 eV were 0.4 eV from measured ones on average, and anion vacancies' 0.6 eV; formation energies were 0.5 eV off for Schottky and Frenkel pairs, nearly all in halides, and a like calculation of neutral oxygen vacancies was 0.8 eV off."}}, "run_times": {"this_property": ["Our DFT code, r²SCAN single point (52 atoms, 24 k-points): 36 s on 4 vCPUs (Intel Xeon).", "Our DFT code, r²SCAN single point (52 atoms, 90 k-points): 9 s on 16 vCPUs (AMD EPYC).", "Our DFT code, HSE06 single point with band energies (52 atoms, 18 k-points, bands at 1 k-point): 1.9 min on 16 vCPUs (AMD EPYC).", "Our DFT code, r²SCAN single point with band energies (52 atoms, 54 k-points, bands at 4 k-points): 16 s on 16 vCPUs (AMD EPYC).", "Our DFT code, r²SCAN DFPT Γ-point phonons, permittivity and Born charges with their ground state (52 atoms, 24 k-points, further k-points of its own for the field's response): 70 s on 16 vCPUs (AMD EPYC).", "pydefect, finite-size charge corrections, 10 runs: 2 to 3 s each on 4 vCPUs, summing to 22 s.", "Its runs, timed or not, include those on the perfect crystal, and any on an element, but not those behind its hull of competing phases."]}}